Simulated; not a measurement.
{"formula": "ZrNb2Al", "space_group": "P4/mmm", "property": "relaxed structure and formation energy", "method": {"name": "r²SCAN", "program": "dft", "known_error": "On alloys and other crystals with few anions or none in our tests, it missed measured formation enthalpies by 0.05 eV per atom and volumes by 1.5% on average. Its competing phases and elements may have used any of our builds. Put on one zero, their energies agreed within 0.13 meV per atom in nine of ten, but about one magnetic run in fifty ended in another state."}, "notes": ["A learned potential took the relaxation's first steps, and DFT finished it. No distortion of lower symmetry was looked for, except any that an order of spins or orbitals brings, so the crystal may be unstable against one.", "The hull is built from a list of measured and predicted phases of these elements, in the same method. Most of those were relaxed by a learned potential and then loosely by DFT, which in a few left the potential's cell as it was.", "In our tests the cohesive energies of 22 transition metals missed by 0.4 eV per atom on average, and a compound carries its elements' errors in proportion.", "The states at the Fermi level are averaged over about 0.1 eV.", "The formation energy is relative to ω-Zr (lower in r²SCAN than its usual form), bcc Nb and fcc Al.", "Our list of phases has no other structure of this formula, so none was compared."], "structure": {"cell": {"a": 4.017, "c": 4.615}, "sites": [["Zr", "1a", 0, 0, 0], ["Nb", "2e", 0, 0.5, 0.5], ["Al", "1c", 0.5, 0.5, 0]], "relaxed_in": "r²SCAN", "before_relaxation": {"source": "a calculated one from the Alexandria database", "space_group": "P4/mmm", "cell": {"a": 4.039, "c": 4.603}, "sites": [["Zr", "1a", 0, 0, 0], ["Nb", "2e", 0, 0.5, 0.5], ["Al", "1c", 0.5, 0.5, 0]]}}, "values": {"formation_energy_eV_per_atom": -0.195, "energy_above_hull_meV_per_atom": 95, "cohesive_energy_eV_per_atom": 5.73, "band_gap_eV": 0.0, "states_at_fermi_level_per_eV_per_atom": 0.97, "unenhanced_sommerfeld_coefficient_mJ_per_K2_per_mol_of_atoms": 2.29, "density_g_per_cm3": 6.78, "volume_Å3_per_atom": 18.62, "magnetic_order": "none", "dimensions_of_bonding": 3, "is_polar": false, "nearest_neighbours_Å": {"Nb–Nb": 2.84, "Zr–Al": 2.84}, "neighbours": {"Zr": "4 Al at 2.84 Å and 8 Nb at 3.06 Å [cuboctahedron]", "Nb": "4 Nb at 2.84 Å, 4 Zr at 3.06 Å and 4 Al at 3.06 Å [cuboctahedron]", "Al": "4 Zr at 2.84 Å and 8 Nb at 3.06 Å [cuboctahedron]"}, "lowest_mixture_of_other_formulas": [{"formula": "Zr4Al3", "space_group": "P6/mmm", "share_of_atoms": 0.438, "formation_energy_eV_per_atom": -0.512, "structure_is_from": "the Materials Project"}, {"formula": "Nb", "share_of_atoms": 0.375}, {"formula": "Nb2Al", "space_group": "P4_2/mnm", "share_of_atoms": 0.188, "formation_energy_eV_per_atom": -0.349, "structure_is_from": "the Materials Project"}], "energy_above_that_mixture_meV_per_atom": 95}, "notes_on_the_results": {"notes": ["No lower state came from starting with parallel or opposed spins."]}, "run_times": {"relaxation_and_ground_state": ["The learned potential PET-MAD, first guess at the structure, which DFT may not use (4 atoms): 6 s on 4 vCPUs (AMD EPYC).", "r²SCAN single point, 15 runs: from 6 s (4 atoms, 432 k-points, light settings) to 22 s (8 atoms, 6×6×6 k-mesh, spin-polarised, light settings) on 4 vCPUs (Intel Xeon), summing to 3.3 min.", "r²SCAN relaxation (4 atoms, 490 k-points, 6 steps): 15 s on 4 vCPUs (Intel Xeon).", "r²SCAN relaxation (4 atoms, 2,880 k-points, 4 steps): 11 s on 16 vCPUs (Intel Xeon).", "r²SCAN single point with band energies (4 atoms, 588 k-points, bands at 250 k-points): 9 s on 4 vCPUs (Intel Xeon).", "Together these used 18 vCPU-minutes."]}}